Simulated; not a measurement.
{"material": "3 layers of GaS, stacked as AbbA CaaC AbbA", "series": ["3 layers of GaS: the stacking changes", "GaS in alternating (ABA) stacking: the number of layers changes"], "method": "Plane-wave PAW DFT in VASP, with static nuclei and a dipole correction, for a free-standing stack. It's relaxed in r²SCAN+rVV10 at 480 eV and 12×12 k-points, and again in each of rev-vdW-DF2, optB86b-vdW and LDA, on that method's own lattice. The lattice is the lone layer's. HSE06-D3(BJ) gives single points on the r²SCAN+rVV10 structures, at 350 eV and 6×6 k-points. Levels are generalised Kohn–Sham ones, on the mesh and the lines of symmetry, or for HSE06 on its mesh and at the main method's edges and valleys. Spin–orbit coupling is left out unless it's named, and starts with spin were tried in r²SCAN+rVV10. Each layer's type of structure is assumed, and it may never have been made in that form. The stacking is chosen, and keeps its threefold symmetry. It needn't be the lowest. The FFT grids are set by hand, so that compared runs share them, and VASP warns wherever one is under its accurate size.", "definitions": "A stacking's letters are its planes' sites from the bottom, with capitals for the anions and a space between layers. Two layers are parallel if the sites run the same way from the first plane of each to its second. The binding energy is against the layers alone on the same lattice, per area of one interface, and a spacing is between the facing planes of atoms. The potential's step is the electrostatic potential in the vacuum above less that below, and so is positive where the dipole points up. An electron's vacuum level is that much higher below than above. The polarisation is the dipole per area, which is ε₀ times the step. The moved electrons are those that cross the middle of a gap as the layers are put together.", "known_errors": ["Against measurements, r²SCAN+rVV10's mean absolute error, as a share of their mean, is 16% for the steps of BN's and four dichalcogenides' parallel stacks of 2 to 6 layers (chiefly Wang et al., arXiv:2108.07659, and Cao et al., arXiv:2407.20303; 14 values, mostly too low; 18% in changes between like cases, with 13 of 16 the right way; mark met); 0.3% for hexagonal layers' lattice constants, against their bulk crystals' (11 values, mostly too high; 2.2% in changes between like cases, with 53 of 53 the right way; mark met); 1.6% for the distances between layers' middles, against their bulk crystals' (13 values, mostly too high; 3.4% in changes between like cases, with 67 of 67 the right way; mark met). The marks are our own, and were set beforehand.", "r²SCAN+rVV10's steps are 10% off measured ones in bilayers and 20% in thicker stacks, for BN and dichalcogenides. It puts MoS₂'s above those of WS₂, MoSe₂ and WSe₂, where the one study of all four puts it lowest.", "The LDA has no long-range dispersion. Its binding energies in an early sample of bilayers differ from r²SCAN+rVV10's by 34% (144 cases, mostly below, and 50% at worst).", "Band edges and gaps weren't checked against measurements. These methods' gaps, HSE06's included, are usually under a free layer's quasiparticle gap."], "layers": [{"layer": "GaS", "structure": "of GaSe's type", "r²SCAN+rVV10": {"own_lattice_constant_A": 3.576, "strain_percent": 0.0, "size_of_its_own_step_V": 0.0}}], "each_layer_against_the_one_below": ["parallel", "parallel"], "lattice_constant_A": {"r²SCAN+rVV10": 3.576, "rev-vdW-DF2": 3.6, "optB86b-vdW": 3.592, "LDA": 3.532}, "binding_energy_meV_per_A2": {"r²SCAN+rVV10": 15.46, "LDA": 8.47}, "spacings_from_the_bottom_A": {"r²SCAN+rVV10": [3.189, 3.189], "rev-vdW-DF2": [3.13, 3.13], "optB86b-vdW": [3.126, 3.126], "LDA": [3.016, 3.016]}, "potential's_step_mV": {"r²SCAN+rVV10": 0.0, "rev-vdW-DF2": 0.0, "optB86b-vdW": 0.0, "LDA": 0.0, "HSE06-D3(BJ)": 0.0}, "methods_agree_on_its_sign": "too small to tell", "polarisation_pC_per_m": {"r²SCAN+rVV10": 0.0, "rev-vdW-DF2": 0.0, "optB86b-vdW": 0.0, "LDA": 0.0, "HSE06-D3(BJ)": 0.0}, "rise_of_the_mean_potential_at_the_atoms_from_each_layer_to_the_next_mV": {"r²SCAN+rVV10": [16.5, -16.5], "rev-vdW-DF2": [22.6, -22.6], "rev-vdW-DF2 with spin–orbit coupling": [22.6, -22.6], "optB86b-vdW": [21.8, -21.8], "LDA": [29.4, -29.4], "HSE06": [13.6, -13.6]}, "electrons_moved_up_across_each_gap_1e12_per_cm2": {"r²SCAN+rVV10": [-0.54, 0.54]}, "gap_eV": {"r²SCAN+rVV10": 2.19, "rev-vdW-DF2": 1.852, "rev-vdW-DF2 with spin–orbit coupling": 1.85, "optB86b-vdW": 1.897, "LDA": 1.726, "HSE06": 2.667}, "valence_and_conduction_edges_against_the_vacuum_above_eV": {"r²SCAN+rVV10": [-6.047, -3.857], "rev-vdW-DF2": [-6.002, -4.15], "rev-vdW-DF2 with spin–orbit coupling": [-6.0, -4.15], "optB86b-vdW": [-5.975, -4.079], "LDA": [-5.902, -4.176], "HSE06": [-6.352, -3.684]}, "their_places": {"r²SCAN+rVV10": ["0.10 of the way from Γ to K, with 24%, 51% and 24% on the layers from the bottom", "M, with 21%, 58% and 21% on the layers from the bottom"], "rev-vdW-DF2 with spin–orbit coupling": ["0.13 of the way from Γ to K, with 25%, 51% and 25% on the layers from the bottom", "Γ, with 30%, 41% and 30% on the layers from the bottom"], "HSE06": ["0.12 of the way from Γ to M, with 24%, 52% and 24% on the layers from the bottom", "M, with 22%, 56% and 22% on the layers from the bottom"]}, "r²SCAN+rVV10_structure": {"cell_A": [[3.0972, -1.7882, 0.0], [3.0972, 1.7882, 0.0], [0.0, 0.0, 35.0]], "fractional_positions": {"S": "0.0000 0.0000 0.2122; 0.0000 0.0000 0.3434; 0.6667 0.6667 0.4345; 0.6667 0.6667 0.5655; 0.0000 0.0000 0.6566; 0.0000 0.0000 0.7878", "Ga": "0.3333 0.3333 0.2430; 0.3333 0.3333 0.3126; 0.0000 0.0000 0.4652; 0.0000 0.0000 0.5348; 0.3333 0.3333 0.6874; 0.3333 0.3333 0.7570"}}, "run_times": ["r²SCAN+rVV10 relaxation in VASP, 3 runs (4 atoms): 370 to 464 s each on 8 vCPUs (AMD EPYC).", "r²SCAN+rVV10 relaxation in VASP (12 atoms): 1,498 s on 16 vCPUs (AMD EPYC).", "r²SCAN+rVV10 single point and bands in VASP (12 atoms): 522 s on 32 vCPUs (AMD EPYC).", "rev-vdW-DF2 relaxation in VASP, 2 runs (4 atoms): 102 to 238 s each on 8 vCPUs (AMD EPYC, Intel Xeon).", "rev-vdW-DF2 relaxation in VASP (12 atoms): 904 s on 16 vCPUs (Intel Xeon).", "rev-vdW-DF2 single point and bands in VASP (12 atoms): 301 s on 16 vCPUs (AMD EPYC).", "rev-vdW-DF2 single point and bands with spin–orbit coupling in VASP (12 atoms): 1,264 s on 32 vCPUs (Intel Xeon).", "optB86b-vdW relaxation in VASP, 2 runs (4 atoms): 101 to 241 s each on 8 vCPUs (AMD EPYC).", "optB86b-vdW relaxation in VASP (12 atoms): 918 s on 16 vCPUs (Intel Xeon).", "optB86b-vdW single point and bands in VASP (12 atoms): 602 s on 16 vCPUs (AMD EPYC).", "LDA relaxation in VASP, 2 runs (4 atoms): 70 to 93 s each on 8 vCPUs (AMD EPYC, Intel Xeon).", "LDA relaxation in VASP (12 atoms): 479 s on 16 vCPUs (AMD EPYC).", "LDA single point and bands in VASP (12 atoms): 340 s on 16 vCPUs (AMD EPYC).", "r²SCAN+rVV10 single points with spin in VASP (12 atoms): 2,939 s on 16 vCPUs (AMD EPYC).", "r²SCAN+rVV10 single points of the layers, together and alone, in VASP (12 atoms): 960 s on 16 vCPUs (AMD EPYC).", "HSE06-D3(BJ) single point in VASP (12 atoms): 1,253 s on 32 vCPUs (AMD EPYC)."]}